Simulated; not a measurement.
{"property": "core-level binding energies and their shifts (XPS)", "surface": "bare Ge(100), with buckled dimers (p(2×2))", "species": "O3 (ozone), adsorbed whole. 2 of its O are each bonded to 1 Ge of the surface.", "structure_from": "r²SCAN+rVV10 in our DFT code relaxed it, after a search with a learned potential. It's the lowest structure found in which the adsorbate stays whole, but the search also met a lower product of a reaction. In that functional it lies at -3.79 eV from the clean slab and the free adsorbate.", "series": ["Core levels after adsorption of oxidants on bare Ge(100), with buckled dimers (p(2×2)), changing the oxidant", "Core levels after adsorption of O3 on the bare (100) faces of group IV, changing the crystal", "Core levels after adsorption of O3 on Ge(100), changing how the surface is ended"], "slab": "The slab was cut from the bulk crystal, with 7 atomic layers and an H-capped back. The lowest 2 layers and their H are held. Here its cell has 56 Ge, 16 H and 3 O in all, on 1.28 nm², which makes 0.78 of the added species per nm². The p(2×2) buckling stands in for the real face's closely related c(4×2).", "definition": "A binding energy is the energy that takes one electron out of that atom's core shell, with the other electrons relaxed and the nuclei held, as in the main line of an X-ray photoelectron spectrum (XPS). It counts from the clean face's vacuum level, with the substrate's own lines held where they are on the clean face, as spectra are aligned in practice. A measured spectrum counts from the sample's Fermi level, and so lies several eV lower, so it's the distances between the lines here, the substrate's included, that compare with one. A shift is this line less the other, so that a positive one is a higher binding energy. Its initial-state part is the change in the depth of the shell's Kohn–Sham level without a hole, and its final-state part is the rest, which is negative where the hole is better screened. Satellites, multiplets and vibrations are left out.", "method": "Plane-wave PAW DFT in VASP 6.6.1, in r²SCAN, HSE06 and PBEsol, all on that one structure, with a cutoff of 450 eV, real-space projectors, Gaussian smearing of 0.05 eV, a shifted 2×2 mesh, and the Coulomb kernel cut off across the vacuum. The PAW files are Ge_d, H and O. Each energy is the difference of two self-consistent total energies, with and without the hole (ΔSCF). The hole is spherical and has no spin, and the rest of the core is frozen. The runs have no spin. The electron leaves the slab. Our own classical correction turns the thin slab, with a hole in every cell, into a thick solid with one hole. It treats the hole as a charge in a layered dielectric (after Komsa and Pasquarello, Phys. Rev. Lett. 110, 095505, 2013), whose permittivity is the slab's own answer to a field in r²SCAN. With a hole the bands' fillings are held, with few or no empty bands, so VASP's warnings of too few bands and of their order are expected. The energy is minimised until a step gains under 3 meV, or for at most 16 steps (twice, if those still gain over 30), in PBEsol from the ground state's orbitals, and then in each other functional from the last one's. That aims at the state which grows out of the ground state, though where the hole pulls an empty level down, electrons can drift into it. Ge's 3d shell is in the valence, so a hole in its 3p shell stands in for one in 3d. HSE06 took one point of that mesh, plus r²SCAN's change from there to the whole mesh. Charges are Bader's, from critic2, and count the hole's own. They're only a rough guide to a shift, since a hole makes its atom's basin swell, and the border between two atoms of one element moves easily. So a species' gain of Bader electrons overstates what the hole draws from the slab, most of all where its atom is bonded to the surface. A bond here is a distance within about 0.4 Å of the sum of two covalent radii.", "scale": "The calculation gives only differences, so each functional is made to match one measured line of each element, which no shift depends on: O 1s at 539.9 eV in H2O gas (as given by Ozaki et al., 2016); Ge 3d5/2 at 36.85 eV in GeH4 gas (our estimate from the unresolved doublet's 36.9 eV in Perry and Jolly, 1973, on a later calibration).", "known_errors": "Our lab check was on bare and ended faces of Si, Ge, diamond and SiC, small organic molecules on Si and Ge, and bare III–V faces. r²SCAN missed 31 measured shifts between two lines of one element in one sample by 0.12 eV on average, or 25% of their mean size (HSE06 by 0.12 eV and PBEsol by 0.14 eV), and by 0.6 at most, and had the right sign in 24 of the 25 of 0.2 eV or more. It missed 6 distances between lines of unlike elements by 0.17 eV on average, or 0.06% (HSE06 by 0.16 eV and PBEsol by 0.24 eV), and by 0.3 at most. In a change of those from one species or surface to another it missed by 0.23 eV, or 25% of the changes' mean size. That met our own marks. On the molecules by which we chose the PAW files, r²SCAN's shifts differed on average from those of all-electron PySCF, whose whole core relaxes, by 0.03 eV for O (2%; 8 molecules; 0.05 eV in the final-state part alone) and 0.04 eV for Ge (1%; 5 molecules; 0.10 eV in the final-state part alone). In tests on a few insulators and semiconductors, a line moved by 0.03 eV on average and 0.16 at most with the holes twice as far apart, at the same coverage (21 holes, in PBEsol); by 0.03 eV on average and 0.10 at most with a thicker slab (9 holes, in PBEsol); by 0.01 eV on average and 0.08 at most with a finer k-mesh (15 holes, in PBEsol); by 0.03 eV on average and 0.13 at most with a cutoff of 600 eV and exact projectors (9 holes, in r²SCAN). No shift of a surface species from a free molecule was checked against measurements, and such a one also has the error of the face's vacuum level. The lines are for this coverage, and include the field of the species in the other cells. In three PBEsol tests outside metals, a quarter of the coverage moved a line by 0.14 to 0.37 eV, or 14 to 27% of the species' change to the vacuum level. A line also depends on its structure: bonds 0.02 Å shorter moved one molecule's Hf 4f by 0.22 eV.", "substrate": {"about": "Its own lines are of a hole on one atom near the clean slab's middle, which is only 4 Å under its outermost atoms, moved by their initial-state shifts to the mean of that element's atoms there.", "binding_energy_eV": {"Ge 3d5/2": {"r²SCAN": 33.8, "HSE06": 33.82, "PBEsol": 33.82}}, "standard_deviation_of_those_atoms'_levels_in_r²SCAN_eV": {"Ge": 0.07}, "electronic_permittivity_in_the_slab's_middle_in_r²SCAN": 16.6, "change_of_the_vacuum_level_from_the_clean_face's_in_r²SCAN_eV": 0.6}, "lines": [{"line": "O 1s", "atom": "O1", "which_is": "O in O3, bonded to O, and to Ge of the surface", "atoms_like_it_with_itself": 2, "bond_lengths_ang": {"O": [1.45], "surface Ge": [1.86]}, "height_over_the_clean_face's_outermost_heavy_atom_ang": 1.3, "doubt": "Its energy was slow to settle, probably as electrons drifted into a level that the hole pulls down. So every functional's value may include some or all of that transfer, and a measured line may be split, or lie higher. ", "binding_energy_eV": {"r²SCAN": 536.05, "HSE06": 536.07, "PBEsol": 536.12}, "shifts": [{"from": "free O3's O bonded to O", "eV": {"r²SCAN": -5.7, "HSE06": -5.69, "PBEsol": -5.65}, "initial-state_part_in_r²SCAN_eV": -2.02, "final-state_part_in_r²SCAN_eV": -3.68}], "in_r²SCAN": {"bader_charge_without_and_with_the_hole_e": [-0.57, -0.35], "species'_gain_of_bader_electrons_with_the_hole": 0.5, "range_of_the_like_atoms'_initial-state_shifts_from_this_one_eV": [0.0, 0.07], "correction_for_the_hole's_images_already_included_eV": 2.33}}, {"line": "O 1s", "atom": "O2", "which_is": "O in O3, bonded to 2 O", "atoms_like_it_with_itself": 1, "bond_lengths_ang": {"O": [1.45, 1.45]}, "height_over_the_clean_face's_outermost_heavy_atom_ang": 1.6, "doubt": "Its energy was slow to settle, probably as electrons drifted into a level that the hole pulls down. So every functional's value may include some or all of that transfer, and a measured line may be split, or lie higher. ", "binding_energy_eV": {"r²SCAN": 537.9, "HSE06": 538.01, "PBEsol": 537.96}, "shifts": [{"from": "free O3's O bonded to 2 O", "eV": {"r²SCAN": -9.39, "HSE06": -9.51, "PBEsol": -9.29}, "initial-state_part_in_r²SCAN_eV": -5.29, "final-state_part_in_r²SCAN_eV": -4.1}], "in_r²SCAN": {"bader_charge_without_and_with_the_hole_e": [-0.08, -0.01], "species'_gain_of_bader_electrons_with_the_hole": 0.57, "correction_for_the_hole's_images_already_included_eV": 2.31}}, {"line": "Ge 3d5/2", "atom": "Ge3", "which_is": "surface Ge bonded to 3 Ge, and to O of the species", "atoms_like_it_with_itself": 2, "bond_lengths_ang": {"Ge": [2.45, 2.45, 2.47], "species O": [1.86]}, "height_over_the_clean_face's_outermost_heavy_atom_ang": -0.6, "binding_energy_eV": {"r²SCAN": 33.99, "HSE06": 34.04, "PBEsol": 34.0}, "shifts": [{"from": "the substrate's own line", "eV": {"r²SCAN": 0.19, "HSE06": 0.22, "PBEsol": 0.18}, "initial-state_part_in_r²SCAN_eV": -0.04, "final-state_part_in_r²SCAN_eV": 0.23}], "in_r²SCAN": {"bader_charge_without_and_with_the_hole_e": [0.51, 0.3], "range_of_the_like_atoms'_initial-state_shifts_from_this_one_eV": [0.0, 0.19], "correction_for_the_hole's_images_already_included_eV": 2.16}}], "agreement_of_the_functionals": {"shifts_whose_sign_they_agree_on": 3, "shifts_whose_sign_they_disagree_on": 0, "their_mean_span": "0.11 eV, or 2% of the shifts' mean size"}, "clean_face's_top_atoms'_binding_energies_in_r²SCAN_eV": ["Ge bonded to 3 Ge, 0.0 Å deep: 33.29", "Ge bonded to 4 Ge, 1.6 Å deep: 33.65", "Ge bonded to 3 Ge, 0.8 Å deep: 33.86"], "structure": {"about": "In Å, with z along the outward normal. The atoms with lines are numbered, and the rest of the species and the slab's nearest atoms follow.", "cell_ang": [[11.313, 0.0, 0.0], [0.0, 11.313, 0.0], [0.0, 0.0, 22.0]], "atoms": ["O1 0.00 0.00 0.00", "O2 -0.29 1.38 0.33", "Ge3 0.12 -0.04 -1.85", "O -1.67 1.67 -0.02", "Ge -1.63 1.70 -1.86", "Ge -0.99 -1.97 -2.87", "Ge 2.05 1.08 -2.87", "Ge -2.23 -0.55 -4.46", "Ge 0.63 2.31 -4.47"]}, "run_times": ["the ground state of a slab in VASP, in PBEsol and then r²SCAN, with its answer to a field (75 atoms): 928 s on 16 vCPUs (AMD EPYC).", "the ground state of a slab in VASP, in PBEsol and then r²SCAN and then HSE06 (75 atoms): 2,447 s on 16 vCPUs (AMD EPYC).", "a core hole of a slab in VASP, in PBEsol and then r²SCAN, 3 runs (75 atoms): 450 to 638 s each on 16 vCPUs (AMD EPYC, Intel Xeon).", "a core hole of a slab in VASP, in PBEsol and then r²SCAN and then HSE06, 3 runs (75 atoms): 1,320 to 2,024 s each on 16 vCPUs (AMD EPYC, Intel Xeon)."]}